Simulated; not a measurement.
{"formula": "Ag", "space_group": "Fm-3m", "property": "the elastic constants, and the bulk, shear and Young's moduli", "method": {"name": "small strains, starting from the crystal as relaxed in r²SCAN", "program": "our DFT code", "run_in": "r²SCAN", "as_run": ["Our DFT code strained the relaxed crystal, in r²SCAN."], "in_general": "The cell is strained slightly along each independent direction, its atoms are relaxed, and the elastic constants are read from the stresses, in the ground state's own method and magnetic order. The moduli are Hill's means for a dense polycrystal at 0 K. They say how a perfect crystal gives at first, and nothing of when it yields or breaks. Our DFT code, VASP or ABINIT gives the forces and stresses, and our own scripts fit the constants to them. Outside our DFT code they also relax the atoms, and they correct VASP's stress for its cutoff."}, "notes": ["Our DFT code strained the relaxed crystal, in r²SCAN."], "structure": {"cell": {"a": 4.105}, "sites": [["Ag", "4a", 0, 0, 0]], "relaxed_in": "r²SCAN", "starting_structure": "a measured one from the Crystallography Open Database"}, "values": {"bulk_modulus_in_GPa": 103, "shear_modulus_in_GPa": 29, "Young's_modulus_in_GPa": 80}, "notes_on_the_results": {"notes": ["Elastic constants in GPa (atoms relaxed under strains of about 2%): C₁₁ = 124, C₁₂ = 92.7, C₄₄ = 44.7.", "A polycrystal, by Hill's mean: bulk modulus 103 GPa, shear modulus 29.3 GPa, Young's modulus 80.3 GPa, Poisson's ratio 0.37."]}, "run_times": {"this_calculation": ["Our DFT code, r²SCAN relaxation in a fixed cell for the elastic constants, 2 runs (1 atom, 28×28×28 k-mesh, 1 step): 7 to 8 s each on 16 vCPUs (Intel Xeon)."]}}